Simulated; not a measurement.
{"formula": "V4ZnGeC2", "space_group": "P-6m2", "property": "relaxed structure and formation energy", "method": {"name": "r²SCAN", "program": "dft", "known_error": "On alloys and other crystals with few anions or none in our tests, it missed measured formation enthalpies by 0.05 eV per atom and volumes by 1.5% on average. Its competing phases and elements may have used any of our builds. Put on one zero, their energies agreed within 0.13 meV per atom in nine of ten, but about one magnetic run in fifty ended in another state."}, "notes": ["A learned potential took the relaxation's first steps, and DFT finished it. No distortion of lower symmetry was looked for, except any that an order of spins or orbitals brings, so the crystal may be unstable against one.", "The hull is built from a list of measured and predicted phases of these elements, in the same method. Most of those were relaxed by a learned potential and then loosely by DFT, which in a few left the potential's cell as it was.", "In our tests the cohesive energies of 22 transition metals missed by 0.4 eV per atom on average, and a compound carries its elements' errors in proportion.", "The states at the Fermi level are averaged over about 0.1 eV.", "A label such as V1 counts that element's sites, in the structure's order.", "Our list of phases has no other structure of this formula, so none was compared."], "values": {"formation_energy_eV_per_atom": -0.474, "energy_above_hull_meV_per_atom": 37, "cohesive_energy_eV_per_atom": 5.38, "band_gap_eV": 0.0, "states_at_fermi_level_per_eV_per_atom": 0.56, "unenhanced_sommerfeld_coefficient_mJ_per_K2_per_mol_of_atoms": 1.31, "density_g_per_cm3": 6.43, "volume_Å3_per_atom": 11.81, "magnetic_order": "none", "dimensions_of_bonding": 3, "is_polar": false, "nearest_neighbours_Å": {"V–C": 2.0, "V–Ge": 2.61, "V–Zn": 2.74}, "neighbours": {"V1": "3 C at 2.03 Å, 3 Ge at 2.61 Å and 9 V (3 at 2.74 and 6 at 2.95 Å)", "V2": "3 C at 2.00 Å, 3 Zn at 2.74 Å and 9 V (3 at 2.74 and 6 at 2.95 Å)", "Zn": "6 V at 2.74 Å and 6 Zn at 2.95 Å [anticuboctahedron]", "Ge": "6 V at 2.61 Å and 6 Ge at 2.95 Å [anticuboctahedron]", "C": "6 V (3 at 2.00 and 3 at 2.03 Å) [CV₆ octahedron, angles 86 to 95°]"}, "lowest_mixture_of_other_formulas": [{"formula": "V6C5", "space_group": "P3_112", "share_of_atoms": 0.504, "formation_energy_eV_per_atom": -0.662, "structure_is_from": "the Materials Project"}, {"formula": "V10Ge6C", "space_group": "P-31m", "share_of_atoms": 0.354, "formation_energy_eV_per_atom": -0.481, "structure_is_by_analogy": true}, {"formula": "Zn", "share_of_atoms": 0.075}, {"formula": "VZn3", "space_group": "Pm-3m", "share_of_atoms": 0.067, "formation_energy_eV_per_atom": -0.106, "structure_is_from": "the Materials Project"}], "energy_above_that_mixture_meV_per_atom": 37}, "structure": {"cell": {"a": 2.951, "c": 12.525}, "sites": [["V", "2g", 0, 0, 0.3422], ["V", "2h", "1/3", "2/3", 0.171], ["Zn", "1a", 0, 0, 0], ["Ge", "1d", "1/3", "2/3", 0.5], ["C", "2i", "2/3", "1/3", 0.2539]], "relaxed_in": "r²SCAN", "before_relaxation": {"source": "a calculated one from the Open Quantum Materials Database", "space_group": "P-6m2", "cell": {"a": 2.96, "c": 12.618}, "sites": [["V", "2g", 0, 0, 0.3413], ["V", "2h", "1/3", "2/3", 0.1709], ["Zn", "1a", 0, 0, 0], ["Ge", "1d", "1/3", "2/3", 0.5], ["C", "2i", "2/3", "1/3", 0.2537]]}}, "notes_on_the_results": {"notes": ["Through its 3 C, each V shares edges with 3 V, and corners with 9 V (V–C–V 93 to 178°). That count leaves out Zn and Ge.", "The formation energy is relative to bcc V, hcp Zn, diamond Ge and graphite.", "No lower state came from starting with parallel or opposed spins."]}, "run_times": {"relaxation_and_ground_state": ["The learned potential PET-OMat, first guess at the structure, which DFT may not use (8 atoms): 9 s on 4 vCPUs (AMD EPYC).", "r²SCAN single point, 11 runs: from 9 s (8 atoms, 432 k-points, light settings) to 29 s (16 atoms, 288 k-points, spin-polarised, light settings) on 4 vCPUs (AMD EPYC), summing to 2.9 min.", "r²SCAN single point (16 atoms, 216 k-points, spin-polarised, light settings): 13 s on 16 vCPUs (AMD EPYC).", "r²SCAN relaxation (8 atoms, 507 k-points, 6 steps): 18 s on 4 vCPUs (AMD EPYC).", "r²SCAN relaxation (8 atoms, 1,156 k-points, 4 steps): 10 s on 16 vCPUs (AMD EPYC).", "r²SCAN single point with band energies (8 atoms, 676 k-points, bands at 216 k-points): 21 s on 4 vCPUs (AMD EPYC).", "Together these used 21 vCPU-minutes."]}}